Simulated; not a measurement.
{"material": "amorphous Ta₅₂Ba₁₉Ti₁₇Ge₁₂ oxide", "nominal_atomic_percent": {"Ba": 6.19, "Ge": 3.91, "O": 67.43, "Ta": 16.94, "Ti": 5.54}, "how_its_cells_were_made": "The learned potential PET-MAD-S 1.6 cooled 6 melts of about 100 atoms (starting temperature 4000 to 4400 K) at 87 to 97 K/ps, with its pressure corrected to DFT's, to 45% of their starting temperature, and then to 300 K in a few ps. VASP, in r²SCAN+rVV10 without spin, then relaxed each glass's atoms and volume at 0 K. Springs kept the hot anions from pairing. So fast a quench leaves more disorder than a real glass has, and the composition may really crystallise or unmix.", "cell": "Number 2 of 6. One cell's values scatter about the glass's.", "atoms_in_the_cell": {"Ba": 6, "Ge": 4, "O": 69, "Ta": 18, "Ti": 5}, "structure": {"method": "A learned potential's quench, last relaxed in r²SCAN+rVV10 by our DFT code.", "cubic_cell_side_angstrom": 11.449, "positions_angstrom": {"Ba": [[5.23, 2.86, 5.93], [4.65, 9.81, 5.56], [1.01, 1.64, 11.06], [5.7, 0.74, 0.66], [0.77, 6.35, 5.38], [8.45, 4.69, 4.97]], "Ge": [[3.38, 6.97, 7.2], [7.37, 11.28, 9.09], [8.83, 2.37, 9.97], [0.69, 3.17, 5.8]], "O": [[3.58, 10.16, 8.43], [6.61, 3.25, 3.76], [1.2, 5.85, 10.8], [10.72, 0.41, 6.74], [9.01, 5.04, 0.1], [5.72, 5.75, 2.53], [4.88, 7.84, 7.34], [5.15, 8.64, 10.25], [0.51, 9.2, 1.87], [4.55, 0.6, 6.82], [1.28, 4.12, 7.14], [7.99, 7.65, 2.71], [4.66, 2.59, 8.63], [1.54, 1.68, 2.49], [8.87, 5.13, 2.55], [3.39, 6.18, 5.62], [10.38, 8.54, 7.33], [8.44, 6.62, 6.59], [6.45, 9.56, 0.79], [7.11, 7.16, 9.09], [1.31, 1.57, 5.67], [11.37, 3.64, 9.7], [10.81, 10.97, 11.37], [7.85, 0.06, 2.41], [2.82, 10.48, 3.12], [5.62, 5.21, 7.77], [0.24, 6.36, 8.31], [7.77, 2.94, 6.71], [1.2, 8.61, 4.17], [10.38, 3.09, 5.89], [9.43, 9.97, 4.85], [7.7, 3.68, 9.7], [1.37, 3.9, 4.32], [1.96, 7.98, 7.12], [2.07, 1.12, 8.35], [4.35, 2.7, 1.87], [8.61, 1.02, 4.96], [9.6, 9.83, 2.31], [2.18, 8.31, 9.74], [7.91, 0.92, 10.37], [10.13, 7.65, 4.56], [3.38, 11.41, 10.66], [1.98, 10.71, 5.68], [7.08, 3.55, 1.03], [7.25, 8.76, 6.64], [6.08, 6.4, 5.26], [7.13, 6.63, 0.16], [7.92, 0.23, 7.51], [5.68, 0.12, 9.43], [3.42, 1.61, 4.19], [10.68, 6.95, 1.28], [8.78, 8.49, 0.3], [2.21, 4.34, 1.56], [3.96, 7.91, 3.48], [0.7, 10.14, 8.34], [11.35, 11.23, 3.74], [5.28, 4.75, 10.69], [6.35, 9.68, 3.68], [4.08, 4.38, 3.83], [3.13, 5.79, 8.46], [1.85, 6.89, 2.15], [11.22, 4.23, 1.53], [9.76, 1.98, 8.59], [9.72, 2.43, 0.01], [3.12, 9.08, 0.78], [11.1, 8.4, 10.29], [2.67, 3.79, 9.8], [9.71, 2.13, 2.75], [7.75, 9.67, 9.6]], "Ta": [[9.38, 0.4, 3.45], [8.81, 6.66, 1.28], [1.12, 4.78, 9.09], [9.09, 1.67, 6.8], [2.71, 3.19, 2.9], [7.49, 9.48, 2.33], [0.57, 8.24, 8.64], [1.98, 0.42, 3.99], [4.39, 4.36, 9.13], [3.99, 0.56, 8.54], [4.69, 6.27, 4.05], [9.05, 8.47, 6.08], [1.04, 0.06, 7.11], [6.63, 6.9, 7.33], [9.53, 3.62, 1.5], [3.49, 9.49, 10.35], [10.61, 9.28, 0.44], [10.99, 9.22, 3.67]], "Ti": [[7.13, 4.74, 11.07], [2.48, 8.62, 2.42], [5.72, 3.89, 2.45], [0.94, 5.74, 1.07], [6.95, 8.38, 10.61]]}}, "density": {"method": "The volume that VASP's r²SCAN+rVV10 gave after the learned potential's quench.", "known_error": "It was 4% from the measured density (root mean square) in 45 oxide glasses and dense films.", "g_per_cm3": 6.32}, "thermal_conductivity": {"method": "Calculated by the harmonic theory of Allen and Feldman, in r²SCAN+rVV10 without spin, by our plane-wave PAW DFT code. That relaxed the cell's atoms again at its volume, to 0.003 eV/Å, and found its force constants by perturbation theory, at 500 eV and Γ. They were interpolated to 4×4×4 wavevectors, with the long-ranged forces of the Born charges. A mode's diffusivity sums its couplings to the others by the heat flux, and we gave that sum's delta function a Gaussian's standard deviation of 1 meV, which is four spacings of the lower half of the modes. The modes have Bose–Einstein statistics, and the structure is frozen at every temperature. Anharmonicity, the long free paths of sound waves, any electrons' heat and a film's interfaces are left out.", "known_error": "It usually reads low, and it failed its check on films. For about 55 bulk oxide glasses at room temperature, it gave a median 0.8 of the measured value, and 0.65 to 1.1 for eight in ten. About a quarter of those were measured as diffusivities, which we multiplied by our own heat capacities. For 19 oxide and nitride films the median was 0.8 too, but that range was 0.5 to 1.6, and it predicted the changes between one laboratory's films no better than assuming none. In–Zn and In–Ga–Zn oxides read 0.45 to 0.75, and no oxide of Hf or Zr could be checked. Other temperatures are nearly unchecked, and the cold values can be much lower still, as Si₃N₄'s was at 100 K.", "at_300_k_w_per_m_k": 0.604, "along_x_y_and_z_at_300_k_w_per_m_k": [0.571, 0.625, 0.615], "by_temperature_w_per_m_k": {"100 K": 0.333, "150 K": 0.438, "200 K": 0.511, "250 K": 0.564, "300 K": 0.604, "400 K": 0.655, "500 K": 0.685, "600 K": 0.704}}, "dielectric_response": {"method": "Perturbation theory in r²SCAN+rVV10 by our DFT code, on a shifted 2×2×2 mesh, with the ions' part from the harmonic modes at Γ. One soft mode can dominate that part in a cell.", "known_error": "These weren't themselves checked against measurements. In 356 oxide cells both constants were a median 2% above those of a method in VASP, whose static constant erred by about 25% against measured oxides. That one was 1.6 to 1.8 times too high for five of nine films with much La or Zr, and only 0.4 to 0.6 of the four highest measured constants, those of Nb₂O₅, SrTa₂O₆, LaLuO₃ and a bismuth borate.", "electronic_dielectric_constant": 3.94, "static_dielectric_constant": 16.9, "mean_born_charges_e": {"Ba": 2.9, "Ge": 3.73, "O": -2.34, "Ta": 5.76, "Ti": 5.08}}, "run_times": ["r²SCAN+rVV10 relaxation, perturbation theory with a field and Allen–Feldman sums in our DFT code (102 atoms): 627 s on 16 vCPUs (AMD EPYC)."]}